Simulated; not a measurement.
{"formula": "Sr6IrSb2", "space_group": "P-62m", "property": "Mössbauer parameters", "of": {"nucleus": "193Ir"}, "method": {"name": "r²SCAN+rVV10", "program": "dft", "known_error": "These runs use the DFT code's usual PAW data, as the ground state did."}, "notes": ["The hyperfine field rests on the calculated magnetic order, leaves out its orbital and dipolar parts, which can be as large, and isn't given as a value. It has hardly been tested at this nucleus, and may be several times off.", "Spin–orbit coupling is left out, which can move the gradients at and beside Ir and Sb. In our tests it moved some heavy elements' by next to nothing, and Bi's in Bi₂Se₃ by over half.", "The gradients are those of the magnetic state, whose order, uneven filling of the orbitals or slight distortion can give a site a gradient or an asymmetry that the structure's symmetry forbids.", "The remaining notes are on the crystal's structure and ground state.", "r²SCAN+rVV10 can give a metal moments that are too large, or that the real one lacks, and can choose the wrong order."], "caution": "The crystal's structure or ground state is in some doubt; see the notes after the results.", "structure": {"cell": {"a": 8.65, "c": 4.749}, "sites": [["Sr", "3f", 0.4018, 0, 0], ["Sr", "3g", 0.7585, 0, 0.5], ["Ir", "1a", 0, 0, 0], ["Sb", "2d", "1/3", "2/3", 0.5]], "relaxed_in": "r²SCAN+rVV10", "starting_structure": "a calculated one from the Alexandria database"}, "values": {"sites": {"Ir": {"isomer_shift_mm_per_s": 1.39, "quadrupole_splitting_mm_per_s": -0.13, "Vzz_1e21_V_per_m2": -0.84, "asymmetry": 0, "Vzz_axis": "along c", "contact_hyperfine_field_T": null}}}, "ground_state": {"method": "r²SCAN+rVV10", "program": "dft", "energy_above_hull_meV_per_atom": 65, "magnetic_order": "antiferromagnetic"}, "notes_on_the_results": {"notes": ["The parameters are for atoms at rest. Velocities are for the γ ray of 73 keV. The splitting has the sign of eQVzz, for the ground level's tabulated quadrupole moment Q of +751 mb (Stone, IAEA, INDC(NDS)-0833, 2021).", "At Ir, a coarser mesh of k-points changes the quadrupole splitting by 0.02 mm/s.", "At Ir the calculation gives a contact hyperfine field of size 118.3 T.", "By Löwdin's projections in the DFT code, Ir's d orbitals hold 8.24 electrons, and dxy + dx²−y² − (dxz + dyz)/2 − dz² is −0.06, with z along the axis of Vzz. These counts move charge from anions to cations, so they compare only between sites with like neighbours, and to about 0.03 electron. A positive imbalance makes Vzz more positive, but uneven p orbitals, which aren't counted, often outweigh it.", "The isomer shift is against Ir metal, from the density at the nucleus by a straight line that is fitted to the measured shifts of 7 sites. So few sites make the known error itself unsure, and five of them are complex ions, which we calculated in salts of our own choice.", "The remaining notes are on the crystal's structure and ground state.", "The ground state leaves out spin–orbit coupling, which is strong on Ir, and can change or remove the moments, and with them the order and any gap."]}, "run_times": {"this_property": ["r²SCAN+rVV10 single point with electric field gradients (18 atoms, 448 k-points, spin-polarised): 70 s on 16 vCPUs (Intel Xeon).", "r²SCAN+rVV10 single point with electric field gradients on a coarser k-mesh as a check (18 atoms, 6×6×6 k-mesh, spin-polarised): 6.9 min on 4 vCPUs (Intel Xeon).", "r²SCAN+rVV10 single point, 2 runs (18 atoms, 6×6×6 k-mesh, spin-polarised): 91 s to 2.0 min each on 16 vCPUs (AMD EPYC).", "Together these used 1.7 vCPU-hours."]}}